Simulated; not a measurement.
{"formula": "ZnGa2S4", "space_group": "I-4", "property": "relaxed structure and ground state", "method": {"name": "r²SCAN+D4", "program": "dft", "in_general": "The crystal is relaxed with density functional theory in a plane-wave PAW code, using r²SCAN+D4, with spin. That is r²SCAN, a meta-GGA functional, with the D4 correction for dispersion forces. DFT starts from a learned potential's guess (PET-MAD or PET-OMat) where that lies near the starting structure, and from the starting structure too where the guess goes far. A few collinear magnetic orders are tried wherever a moment survives, and the relaxation keeps the starting symmetry unless such an order lowers it. All this is at 0 K, for perfectly ordered crystals, without zero-point energy, spin–orbit coupling or a Hubbard U. D4 adds an attraction between pairs of atoms, whose strength goes by their elements, their numbers of neighbours and their estimated charges, and a term for triples. For many elements the pairs' strength can change abruptly with the number of neighbours, which put steps of up to 40 meV per atom in the energies of their measured crystals as we scaled the cells. Such steps turned up with Be, Na, Mg, K, Ca, Cr, Mn, Fe, Co, Ni, Rb, Sr, Tc, Ru, Pd, In, Sn, Cs, Ba, Eu, Re, Os, Tl and Pb, though seldom with some of them. Smaller ones, of up to about 7 meV per atom, also turned up with some of the other elements, most often Mo and W."}, "structure": {"cell": {"a": 5.281, "c": 10.339}, "sites": [["Zn", "2a", 0, 0, 0], ["Ga", "2b", 0, 0, 0.5], ["Ga", "2c", 0, 0.5, 0.25], ["S", "8g", 0.2392, 0.2523, 0.6309]], "relaxed_in": "r²SCAN+D4", "starting_structure": "a calculated one from the Materials Project", "before_relaxation": {"space_group": "I-4", "cell": {"a": 5.309, "c": 10.415}, "sites": [["Zn", "2a", 0, 0, 0], ["Ga", "2b", 0, 0, 0.5], ["Ga", "2c", 0, 0.5, 0.25], ["S", "8g", 0.2409, 0.2506, 0.6301]]}}, "values": {"volume_Å3_per_atom": 20.6, "density_g_per_cm3": 3.84, "formation_energy_eV_per_atom": -0.9, "band_gap_eV": 2.99, "least_direct_gap_eV": 2.99, "magnetic_order": "none"}, "notes_on_the_results": {"notes": ["Relaxed ZnGa₂S₄: space group I-4, 7 atoms in the primitive cell, 20.60 Å³ per atom, 3.84 g/cm³", "Neighbours: Zn has 4 S at 2.33 Å [ZnS₄ tetrahedron]. Ga1 has 4 S at 2.28 Å [GaS₄ tetrahedron]. Ga2 has 4 S at 2.28 Å [GaS₄ tetrahedron, angles 107 to 115°]. S has 2 Ga at 2.28 Å and 1 Zn at 2.33 Å. The shortest Zn–Ga distance is 3.70 Å and Ga–Ga 3.70 Å.", "Formation energy: −0.900 eV per atom, from hcp Zn (space group P6_3/mmc), α-Ga (space group Cmce) and orthorhombic S₈ (space group Fddd).", "Magnetism: no moments survive from a start with parallel spins.", "Band gap (r²SCAN+D4): 2.99 eV, direct, at Γ."]}, "run_times": {"this_calculation": ["r²SCAN+D4 single point, 2 runs (7 atoms): 5 s (75 k-points, spin-polarised) and 6 s (245 k-points) on 4 vCPUs (AMD EPYC).", "r²SCAN+D4 relaxation (7 atoms, 75 k-points, 5 steps): 5 s on 4 vCPUs (AMD EPYC).", "r²SCAN+D4 single point with band energies, 2 runs (7 atoms, 75 k-points): 5 s (bands at 28 k-points) and 9 s (bands at 80 k-points) on 4 vCPUs (AMD EPYC).", "Together these used 2.0 vCPU-minutes."]}}